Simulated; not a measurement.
{"formula": "LaTe", "space_group": "Fm-3m", "property": "surface energy and work function", "of": {"face": "(1 1 1)", "termination": "half a plane of Te, with La at 1.87 Å beneath it as cut"}, "method": {"name": "r²SCAN+rVV10 on a slab", "program": "dft", "known_error": "In our r²SCAN tests, work functions were 0.2 eV too low on average and up to 0.7 (37 faces of 16 crystals), and five elements' mean surface energies within 21% of measurement; compounds' are untested."}, "notes": ["The surface stress is rough: in our test on one face of a metal, it went from 0.8 to 1.9 N/m with the mesh and the thickness.", "The cut leaves half of one plane on each side, and a face that ends in a whole plane can have very different values.", "The cut breaks 16.6 La–Te (3.23 Å) bonds per nm², for the two new faces together.", "The slab is bare and stoichiometric. A learned potential (PET-OMat) chose its cut and starting positions, from which r²SCAN+rVV10 relaxed it. A reconstruction may have been missed, and no other thickness was tried.", "The values leave out spin–orbit coupling."], "structure": {"cell": {"a": 6.462}, "sites": [["La", "4a", 0, 0, 0], ["Te", "4b", 0.5, 0.5, 0.5]], "relaxed_in": "r²SCAN+rVV10", "starting_structure": "a measured one from the Crystallography Open Database", "slab": {"atoms": 16, "thickness_A": 14.9, "surface_cell": {"a": 4.57, "b": 7.91, "gamma": 90.0}}}, "values": {"surface_energy_J_per_m2": 1.07, "work_function_eV": 4.11, "tensile_surface_stress_averaged_over_directions_N_per_m": 0.7, "outer_atoms_move_out_from_slab_middle_A": {"Te": -0.04}}, "ground_state": {"method": "r²SCAN+rVV10", "program": "dft", "energy_above_hull_meV_per_atom": 0, "magnetic_order": "none"}, "notes_on_the_results": {"notes": ["Another cut of this face gives 1.2 J/m², as the mean of its two sides.", "Another cut of this face gives 1.17 J/m²."]}, "run_times": {"this_property": ["The learned potential PET-OMat, first guess at the structure, which DFT may not use (2 atoms): 12 s on 4 vCPUs (AMD EPYC).", "The learned potential PET-OMat, screening and relaxations of candidate slabs, 3 runs (at most 112 atoms): from 23 s (1 face) to 39 s (8 faces) on 16 vCPUs, summing to 85 s.", "r²SCAN+rVV10 relaxation in a fixed cell (10 atoms, 64 k-points, cell with vacuum, 4 steps): 39 s on 4 vCPUs (Intel Xeon Platinum 8488C).", "r²SCAN+rVV10 relaxation in a fixed cell, 5 runs (cell with vacuum): from 10 s (8 atoms, 64 k-points, 5 steps) to 45 s (28 atoms, 24 k-points, 4 steps) on 16 vCPUs, summing to 2.1 min.", "r²SCAN+rVV10 single point, 7 runs: from 25 s (2 atoms, 2,592 k-points) to 1.8 min (4 atoms, 1,566 k-points) on 4 vCPUs (Intel Xeon), summing to 6.3 min.", "r²SCAN+rVV10 single point, 4 runs (cell with vacuum): from 13 s (14 atoms, 108 k-points) to 45 s (28 atoms, 54 k-points) on 16 vCPUs, summing to 1.7 min.", "Together these used 1.9 vCPU-hours.", "These runs were for 6 cuts of its faces together."]}}